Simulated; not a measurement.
{"formula": "CsKTl2I4", "space_group": "P2/m", "property": "refractive index and optical absorption", "method": {"name": "r²SCAN with spin–orbit coupling, by independent particles, with the shift that would give HSE06's gap without the coupling, and without excitons, local fields or phonons", "program": "dft", "known_error": "In our tests it missed 15 measured gaps of compounds of Tl, Pb or Bi by 0.4 eV on average, mostly too low, and eight refractive indices were 4% too high."}, "notes": ["Each transition is smeared by 0.1 eV, which limits how well an onset is placed.", "In our tests on five halides of Tl or Pb, HSE06's gap with the coupling was 0.4 to 1.0 eV narrower than the measured one.", "The remaining notes are on the crystal's structure and ground state.", "Without spin–orbit coupling, the gap in r²SCAN+rVV10 of a halide of Tl or Pb is typically about 10% too narrow.", "With spin–orbit coupling a gap in r²SCAN+rVV10 is usually too narrow, so it needn't be nearer the real one than the gap without."], "structure": {"cell": {"a": 8.786, "b": 5.044, "c": 8.798, "beta": 109.22}, "sites": [["Cs", "1a", 0, 0, 0], ["K", "1f", 0, 0.5, 0.5], ["Tl", "1e", 0.5, 0.5, 0], ["Tl", "1g", 0.5, 0, 0.5], ["I", "2m", 0.2588, 0, 0.7419], ["I", "2n", 0.2676, 0.5, 0.2673]], "relaxed_in": "r²SCAN+rVV10", "starting_structure": "a calculated one from the Alexandria database"}, "values": {"refractive_index_at_long_wavelengths": 2.02, "electronic_permittivity": 4.08, "refractive_index_at_589_nm": 2.12, "refractive_index_at_589_nm_by_polarisation": {"perpendicular to the bc plane": 2.1, "along b": 2.13, "along c": 2.14}, "birefringence_at_long_wavelengths": 0.028, "birefringence_at_589_nm": 0.041, "abbe_number": 13, "onset_of_direct_absorption_at_1_per_μm_eV": 3.44, "onset_above_band_gap_eV": 0.19, "onset_of_direct_absorption_at_10_per_μm_eV": 3.9, "direct_absorption_at_589_nm_per_μm": 0, "efficiency_of_an_ideal_solar_cell_0.5_μm_thick_by_direct_absorption_percent": 1.7}, "ground_state": {"method": "r²SCAN+rVV10", "program": "dft", "energy_above_hull_meV_per_atom": 40, "magnetic_order": "none"}, "notes_on_the_results": {"notes": ["Every transition is moved up by 0.35 eV, which without the coupling would make the least direct gap 3.67 eV, as in HSE06. The coupling narrows r²SCAN's least direct gap by 0.39 eV, to 2.92 eV, which the shift makes 3.28 eV. It narrows r²SCAN's band gap by 0.36 eV, and the same change turns the 3.61 eV in HSE06 into 3.25 eV.", "Some polarisation reaches 1 per μm at 3.39 eV, and at 3.54 eV all of them do, a spread of 0.15 eV. The first polarisation lies at 4° from c and the last nearly perpendicular to the bc plane, 89° apart.", "Up to 10 eV, the mean ε₂, smoothed by 0.1 eV, has peaks of 4.8 at 4.3 eV and 6.1 at 5.8 eV.", "Without the coupling, by the same functional and shift, absorption would reach 1 per μm at 3.99 eV, which is 0.38 eV above its band gap of 3.61 eV; the spread between polarisations would be 0.32 eV; the index at 589 nm would be 2.07; the Abbe number would be 16.1; a film's efficiency would be 0.2%."]}, "run_times": {"this_property": ["r²SCAN single point, 2 runs (8 atoms): 9 s (32 k-points) and 21 s (120 k-points) on 4 vCPUs (Intel Xeon).", "r²SCAN single point with band energies, 2 runs (8 atoms, 32 k-points): 15 s (bands at 30 k-points) and 19 s (bands at 48 k-points) on 4 vCPUs (Intel Xeon).", "HSE06 single point with band energies (8 atoms, 18 k-points, bands at 7 k-points): 16 s on 16 vCPUs (Intel Xeon).", "r²SCAN+SOC single point with band energies (8 atoms, 32 k-points, with a search for the band edges over many further k-points): 14 s on 16 vCPUs (Intel Xeon).", "r²SCAN+SOC single point with independent-particle optics (8 atoms, 45 k-points, 1,215-point k-mesh for the optics, 234 bands): 6.7 min on 16 vCPUs (Intel Xeon).", "r²SCAN single point with independent-particle optics (8 atoms, 45 k-points, 1,215-point k-mesh for the optics, 117 bands): 57 s on 16 vCPUs (Intel Xeon).", "r²SCAN single point with independent-particle optics (8 atoms, 54 k-points, 117 bands, k·p interpolation between the k-points): 81 s on 4 vCPUs (Intel Xeon).", "Together these used 2.3 vCPU-hours."]}}